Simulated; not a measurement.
{"formula": "Rh2MnSn", "space_group": "Fm-3m", "property": "relaxed structure and ground state", "method": {"name": "B3LYP", "program": "dft", "in_general": "The crystal is relaxed with density functional theory in a plane-wave PAW code, using B3LYP, a hybrid functional that was fitted to molecules, with a fifth of exact exchange, with spin. DFT starts from a learned potential's guess (PET-MAD or PET-OMat) where that lies near the starting structure, and from the starting structure too where the guess goes far. A few collinear magnetic orders are tried wherever a moment survives, and the relaxation keeps the starting symmetry unless such an order lowers it. All this is at 0 K, for perfectly ordered crystals, without zero-point energy, spin–orbit coupling, a Hubbard U or long-range dispersion forces. Here r²SCAN relaxes each crystal first and searches its magnetic orders. B3LYP then relaxes it again on a coarser k-mesh, and its energy is corrected to the usual mesh by the change that r²SCAN shows between the two. In HSE06, where we tested it, that leaves an error of about 2 meV per atom in an insulator, and up to 20 in a metal. Where both functionals give a crystal no moments and a gap of over 0.15 eV, and r²SCAN shows that the coarser mesh displaces its structure, that is corrected in the same way.", "caveats": ["In a magnetic alloy or element, B3LYP has several states of the d orbitals, and one of lower symmetry may lie below this one. In our tests in HSE06 one did in four of eight such metals, by 0.04 to 0.21 eV per atom. Opposed spins can themselves lower the symmetry and reach such a state, so the difference between the two orders may be off by as much."]}, "notes": ["In a magnetic alloy or element, B3LYP has several states of the d orbitals, and one of lower symmetry may lie below this one. In our tests in HSE06 one did in four of eight such metals, by 0.04 to 0.21 eV per atom. Opposed spins can themselves lower the symmetry and reach such a state, so the difference between the two orders may be off by as much.", "B3LYP began from r²SCAN's result, and ran on a coarser k-mesh. Its energy is corrected to the usual mesh by the change that r²SCAN shows between the two, which in a metal leaves it uncertain by 5 to 20 meV per atom."], "structure": {"cell": {"a": 6.349}, "sites": [["Rh", "8c", 0.25, 0.25, 0.25], ["Mn", "4a", 0, 0, 0], ["Sn", "4b", 0.5, 0.5, 0.5]], "relaxed_in": "B3LYP", "starting_structure": "a measured one from the Crystallography Open Database", "before_relaxation": {"space_group": "Fm-3m", "cell": {"a": 6.242}, "sites": [["Rh", "8c", 0.25, 0.25, 0.25], ["Mn", "4a", 0, 0, 0], ["Sn", "4b", 0.5, 0.5, 0.5]]}}, "values": {"volume_Å3_per_atom": 16.0, "density_g_per_cm3": 9.85, "formation_energy_eV_per_atom": -0.691, "band_gap_eV": 0.0, "magnetic_order": "ferromagnetic", "net_spin_moment_μB_per_formula_unit": 5.14, "largest_atomic_spin_moment_μB": 4.18}, "measured": ["Measured at an unlisted temperature: a = 6.242 Å (Suits, Solid State Communications 18, 423, 1976; COD 1539535). The relaxed volume is 5.2% larger."], "notes_on_the_results": {"notes": ["Relaxed Rh₂MnSn: space group Fm-3m, 4 atoms in the primitive cell, 16.00 Å³ per atom, 9.85 g/cm³", "Neighbours: Rh has 4 Mn at 2.75 Å, 4 Sn at 2.75 Å and 6 Rh at 3.17 Å. Mn has 8 Rh at 2.75 Å and 6 Sn at 3.17 Å. Sn has 8 Rh at 2.75 Å and 6 Mn at 3.17 Å.", "Formation energy: −0.691 eV per atom, from fcc Rh (space group Fm-3m), antiferromagnetic δ-Mn (space group Im-3m, not its usual form) and grey Sn (space group Fd-3m).", "Magnetism: ferromagnetic, with a net moment of 5.14 μB per formula unit (μ₀M = 0.935 T). The moments within atomic spheres, whose radii are about 0.4 of each atom's shortest bond and so grow with it, are Rh 0.51, Mn 4.18, Sn −0.03 μB. r²SCAN searched the magnetic orders from six collinear starts, and its best with opposed spins was then relaxed in B3LYP too. In B3LYP that lies 123 meV per Mn above parallel spins, give or take 80 on these k-meshes. In r²SCAN itself, the best order with opposed spins lies 132 meV per Mn above parallel spins.", "r²SCAN had relaxed the crystal to 15.28 Å³ per atom.", "Band gap (B3LYP): none, so it is a metal."]}, "run_times": {"this_calculation": ["r²SCAN single point, 9 runs (spin-polarised): from 5 s (4 atoms, 5×5×5 k-mesh) to 28 s (16 atoms, 128 k-points, light settings) on 4 vCPUs (Intel Xeon), summing to 1.9 min.", "r²SCAN single point, 2 runs (8 atoms, 864 k-points, spin-polarised): 7 to 20 s each on 16 vCPUs.", "r²SCAN relaxation, 2 runs (4 atoms, spin-polarised, 4 steps): 7 s (9×9×9 k-mesh) and 16 s (15×15×15 k-mesh) on 4 vCPUs (Intel Xeon 6975P-C).", "r²SCAN relaxation (8 atoms, 338 k-points, spin-polarised, 5 steps): 7 s on 16 vCPUs (AMD EPYC).", "r²SCAN single point (4 atoms, 8×8×8 k-mesh, spin-polarised, light settings): 10 s on 4 vCPUs (Intel Xeon).", "B3LYP single point, 4 runs (spin-polarised): from 69 s (4 atoms, 8×8×8 k-mesh) to 12 min (8 atoms, 256 k-points) on 16 vCPUs, summing to 18 min.", "B3LYP relaxation, 2 runs (spin-polarised, 5 steps): 3.9 min (4 atoms, 8×8×8 k-mesh) and 29 min (8 atoms, 256 k-points) on 16 vCPUs (AMD EPYC).", "Together these used 14 vCPU-hours."]}}